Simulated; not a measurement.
{"formula": "CsRb2Ge2I7", "space_group": "C2/m", "property": "orbital make-up of the electronic states", "method": {"name": "r²SCAN+rVV10, with Löwdin's projections of the states", "program": "our DFT code", "known_error": "In our tests on 61 crystals, our DFT code and VASP agreed within 0.05 eV on a centre and 1 point on a share nine times in ten, but another choice of orbitals often changes a share by 10 to 60% of itself, and typically moves a centre by 0.1 eV, or by 0.3 for an early metal's d and 0.7 for a metal's p."}, "notes": ["Our DFT code projects the states on free atoms' orbitals, made orthogonal by Löwdin's method, and our own script averages over energy, so counts and shares are approximate.", "A shell's centre is the mean energy of the middle 80% of its filled states, over all its element's atoms, and its marks are the means around their 10% and 90% points. Its count includes its share of the bonds, so a formally empty shell has one too.", "Energies are from the valence-band top, and states are counted down to −17 eV. A shell may have gaps between its marks, so its centre is a mean and needn't be a level. Weight in a distant band can pull a mark far out, and the centre too.", "The shares of the highest filled and the lowest empty state are means over any states that are degenerate with them. Those within 0.3 eV can differ, since a flatter band nearby can outweigh that state.", "The rest of the states lies in shells that aren't named, such as most elements' outer s, or in no orbital, as between the atoms. Most metals' empty p shells aren't projected on, so their neighbours' counts and shares take in part of that weight.", "The empty d shell of Cs isn't projected on, so the other atoms' shares take in part of that weight.", "These states are calculated without spin–orbit coupling, which would split Cs 5p, I 5p and Rb 4p.", "The remaining notes are on the crystal's structure and ground state.", "With spin–orbit coupling a gap in r²SCAN+rVV10 is usually too narrow, so it needn't be nearer the real one than the gap without."], "caution": "The crystal's structure or ground state is in some doubt; see the notes after the results.", "structure": {"cell": {"a": 8.328, "b": 8.255, "c": 15.437, "beta": 104.73}, "sites": [["Cs", "2a", 0, 0, 0], ["Rb", "4i", 0.1669, 0, 0.3582], ["Ge", "4i", 0.3854, 0, 0.7953], ["I", "2b", 0, 0.5, 0], ["I", "4i", 0.3028, 0, 0.5999], ["I", "8j", 0.1614, 0.2498, 0.8037]], "relaxed_in": "r²SCAN+rVV10", "starting_structure": "a calculated one from the Alexandria database"}, "values": {"filled_shells": {"Cs 5p": {"electrons_per_atom": 6.0, "centre_eV": -8.45, "lower_mark_eV": -8.5, "upper_mark_eV": -8.4}, "Rb 4p": {"electrons_per_atom": 6.0, "centre_eV": -11.23, "lower_mark_eV": -11.3, "upper_mark_eV": -11.2}, "Ge 4s": {"electrons_per_atom": 1.9, "centre_eV": -7.17, "lower_mark_eV": -11.1, "upper_mark_eV": -1.1}, "Ge 4p": {"electrons_per_atom": 2.0, "centre_eV": null, "lower_mark_eV": null, "upper_mark_eV": -1.9}, "I 5p": {"electrons_per_atom": 5.4, "centre_eV": -2.29, "lower_mark_eV": -4.1, "upper_mark_eV": -1.3}}, "shares_within_0.3_eV_of_the_valence_band_top_percent": {"I 5p": 60, "Ge 4s": 29, "Ge 4p": 8, "the rest": 3}, "shares_within_0.3_eV_of_the_conduction_band_bottom_percent": {"Ge 4p": 75, "I 5p": 9, "Ge 4s": 1, "the rest": 15}, "shares_of_the_highest_filled_state_percent": {"I 5p": 63, "Ge 4s": 33, "Ge 4p": 2, "the rest": 2}, "shares_of_the_lowest_empty_state_percent": {"Ge 4p": 79, "I 5p": 5, "Ge 4s": 1, "the rest": 16}}, "ground_state": {"method": "r²SCAN+rVV10", "program": "our DFT code", "energy_above_hull_meV_per_atom": 19, "magnetic_order": "none"}, "notes_on_the_results": {"notes": ["Part of Ge 4p lies far down, among the s bands, which pull its lower mark down to −12.5 eV, and can pull its centre too, which comes out at −4.57 eV, so neither is given as a value.", "The highest energy at which Cs 5p holds most of the states is −8.37 eV, with no empty range between that and the next filled states. The highest energy at which Rb 4p holds most of the states is −11.17 eV, and the next band begins 2.05 eV above that.", "The remaining notes are on the crystal's structure and ground state.", "At its size, the gap in r²SCAN+rVV10 is typically 20 to 40% too narrow, by our tests, and can be under half the real one."]}, "run_times": {"this_property": ["Our DFT code, r²SCAN+rVV10 single point with density of states (12 atoms, 75 k-points, 400-point k-mesh for the density of states): 56 s on 16 vCPUs (Intel Xeon)."]}}